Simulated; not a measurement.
{"formula": "Sr2Pt2Au", "space_group": "C2/c", "property": "Mössbauer parameters", "of": {"nucleus": "197Au"}, "method": {"name": "r²SCAN", "program": "dft", "known_error": "Those of linear gold(I) were 11 to 38% too small, and those of square-planar gold(III) up to 1.9 mm/s off, most of all where the measured one is near zero."}, "notes": ["Spin–orbit coupling is left out, which can move the gradients at and beside Pt and Au. In our tests it moved some heavy elements' by next to nothing, and Bi's in Bi₂Se₃ by over half.", "The line was fitted to shifts from −1.47 to +2.45 mm/s, so one outside that range may be further off."], "values": {"sites": {"Au": {"isomer_shift_mm_per_s": null, "quadrupole_splitting_mm_per_s": -2.75, "Vzz_1e21_V_per_m2": -25.7, "asymmetry": 0.2, "Vzz_axis": "at 21° to its shortest bond (to Pt)"}}}, "structure": {"cell": {"a": 9.901, "b": 5.772, "c": 8.568, "beta": 104.47}, "sites": [["Sr", "8f", 0.1502, 0.1419, 0.152], ["Pt", "8f", 0.1334, 0.3632, 0.5051], ["Au", "4e", 0, 0.658, 0.25]], "relaxed_in": "r²SCAN", "starting_structure": "a calculated one from the Alexandria database"}, "ground_state": {"method": "r²SCAN", "program": "dft", "energy_above_hull_meV_per_atom": 36, "magnetic_order": "none"}, "notes_on_the_results": {"notes": ["The parameters are for atoms at rest. Velocities are for the γ ray of 77.3 keV. The splitting has the sign of eQVzz, for the ground level's tabulated quadrupole moment Q of +547 mb (Stone, IAEA, INDC(NDS)-0833, 2021).", "At Au the isomer shift comes out as +4.14 mm/s.", "By Löwdin's projections in the DFT code, Au's d orbitals hold 9.67 electrons, and dxy + dx²−y² − (dxz + dyz)/2 − dz² is +0.04, with z along the axis of Vzz. These counts move charge from anions to cations, so they compare only between sites with like neighbours, and to about 0.03 electron. A positive imbalance makes Vzz more positive, but uneven p orbitals, which aren't counted, often outweigh it.", "The isomer shift is against a source in Pt, from the density at the nucleus by a straight line that is fitted to the measured shifts of 12 sites. It misses those by nearly a fifth of their range, so the shift isn't given as a value."]}, "run_times": {"this_property": ["r²SCAN single point with electric field gradients (10 atoms, 1,764 k-points): 2.0 min on 16 vCPUs (Intel Xeon).", "r²SCAN single point with electric field gradients on a coarser k-mesh as a check (10 atoms, 810 k-points): 2.1 min on 4 vCPUs (Intel Xeon).", "r²SCAN single point (10 atoms, 405 k-points): 27 s on 16 vCPUs (Intel Xeon).", "Together these used 48 vCPU-minutes."]}}